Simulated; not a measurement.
{"formula": "FeTiO3", "space_group": "R-3", "property": "the elastic constants, and the bulk, shear and Young's moduli", "method": {"name": "small strains, starting from the crystal as relaxed in PBEsol", "program": "our DFT code", "run_in": "PBEsol", "as_run": ["Our DFT code strained the relaxed crystal, in PBEsol."], "in_general": "The cell is strained slightly along each independent direction, its atoms are relaxed, and the elastic constants are read from the stresses, in the ground state's own method and magnetic order. The moduli are Hill's means for a dense polycrystal at 0 K. They say how a perfect crystal gives at first, and nothing of when it yields or breaks. Our DFT code, VASP or ABINIT gives the forces and stresses, and our own scripts fit the constants to them. Outside our DFT code they also relax the atoms, and they correct VASP's stress for its cutoff.", "caveats": ["The ground state's runs didn't search the filling of the open d or f shell, so a state of lower energy, perhaps with a gap, may have been missed."]}, "notes": ["Our DFT code strained the relaxed crystal, in PBEsol."], "values": {"bulk_modulus_in_GPa": 202, "shear_modulus_in_GPa": 62, "Young's_modulus_in_GPa": 170}, "structure": {"cell": {"a": 5.02, "c": 13.86}, "sites": [["Fe", "6c", 0, 0, 0.149], ["Ti", "6c", 0, 0, 0.3516], ["O", "18f", 0.0172, 0.3637, 0.9199]], "relaxed_in": "PBEsol", "starting_structure": "a measured one from the Crystallography Open Database"}, "notes_on_the_results": {"notes": ["Elastic constants in GPa (atoms relaxed under strains of about 2%, x along a and y in the plane of a and b): C₁₁ = 329, C₁₂ = 176, C₁₃ = 140, C₃₃ = 269, C₄₄ = 45.2, C₁₄ = −3.7, C₁₅ = 1.8.", "A polycrystal, by Hill's mean: bulk modulus 202 GPa, shear modulus 62.4 GPa, Young's modulus 170 GPa, Poisson's ratio 0.36."]}, "run_times": {"this_calculation": ["Our DFT code, PBEsol relaxation in a fixed cell for the elastic constants, 5 runs (10 atoms, 14×14×14 k-mesh, spin-polarised): from 97 s (2 steps) to 7.1 min (8 steps) on 16 vCPUs (AMD EPYC), summing to 28 min."]}}